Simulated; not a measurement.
{"property": "formation energy and charge levels of a defect in a 2D semiconductor or insulator", "host": "monolayer GaSe (GaSe type)", "formula": "GaSe", "defect": "Pd on a site of Se", "symbol": "Pd_Se", "series": ["Atoms on a site of Se, in monolayer GaSe, with what is put in changing", "Monolayers with Pd on the site of an anion, with the host changing"], "method": "Plane-wave PAW DFT in our DFT code, on a free-standing monolayer that repeats only in its plane, with no symmetry and no vibrations. r²SCAN+rVV10 made 61 rough relaxations in a cell of 48 sites at one k-point, from different sites, remade bonds, random moves and net spins, and from the lowest neutral shapes among 120 relaxations in a learned potential. The search had no starts from the learned potential PET-MAD. In 3,051 other cases its starts gave a neutral form over 0.1 eV (4% of a typical gap) below the other first starts' in 1.0%, and such a form of another defect in 2.4%. That test covered only neutral states. r²SCAN+rVV10 relaxed the lowest few at each charge in the main cell of 144 sites at Γ, and HSE06, which has no dispersion here, relaxed the lowest few of those, and each charge's shape at the next. r²SCAN+rVV10 also tried HSE06's lowest. rev-vdW-DF2 relaxed only r²SCAN+rVV10's lowest, or failing that HSE06's. Each of these three functionals has its own lattice, which is held. Forces were brought under 0.025 eV/Å. The charges from −2 to +2 were tried. The screened hybrid is a single point on HSE06's structure. It is r²SCAN with a share of exact exchange that follows the sheet's calculated screening, from 13% at short range to 100% at long range. Spin–orbit coupling is only in the values that name it, which are single points with any moment along the normal. Each listed charge's lowest state in the main cell was tested by our DFT code's search for lower electronic states. A charged cell is corrected to a lone defect by our own form of the dielectric-slab correction (after Komsa and others, Phys. Rev. X 4, 031044), with r²SCAN+rVV10's static polarisabilities and the far atoms' potentials.", "lab_check_and_known_error": "This kind missed its lab check for levels, sites and ionisation energies, and passed it for the type of doping. The levels were measured by tunnelling in Mo and W dichalcogenides on substrates, while these sheets are free, and are themselves uncertain by 0.1 to 0.35 eV. With spin–orbit shifts added, HSE06's one-electron levels missed 21 measured depths by 0.30 eV on average (14% of the gap, against a mark of 10%), mostly by being shallower, and ordered 87% of clearly different pairs rightly. Its charge transition levels missed 12 by 0.29 eV (15%), the screened hybrid's by 0.27 (14%), and both ordered only 55% rightly. HSE06 had the measured type of doping in 24 of 26 cases, and the site, shape or spin in 10 of 14, some of them measured on thicker crystals, and two hosts' ionisation energies missed by 3% on average. Before doubtful measurements were set aside those were 25 of 29, 10 of 15 and, for three hosts, 6%. No formation energy was checked against a measurement. In r²SCAN+rVV10, and mostly in Mo and W dichalcogenides, a cell about twice as large moved formation energies and levels by 0.02 eV on average (under 1% of the mean energy or gap), though a shallow carrier's can move by 0.2. In that functional VASP repeated 49 formation energies to 0.02 eV on average (0.7% of their mean size), and 99 levels to under 0.01 eV (0.3% of the gap). In 59 cases from across this kind, a search with three times the starts found an HSE06 state that was over 0.1 eV lower (4% of a typical gap) at 10 of 195 charges, by up to 0.85 eV, though at none in a Mo or W dichalcogenide.", "definitions": "A defect counts as named while its guests stay near their sites and no other atom leaves its own by most of a bond. Other defects of the same atoms, such as swaps, weren't searched in full. Charge transition levels are thermodynamic, between the lowest shapes and spins found at each charge, and include the weakly screened energy of charging a sheet in vacuum. Of the band gaps, only the screened hybrid's and G₀W₀'s have that energy too, so a level just beyond another method's edge (a negative depth) can be inside a free sheet's gap. The screened hybrid's depths can be a few tenths of an eV too large, as its gap is mostly wider than G₀W₀'s and lacks spin–orbit coupling. A substrate or a dielectric would narrow the gap, and make donors and acceptors shallower. A carrier spreads over the cell if its mean weight on the outer half of the atoms is over 60% of that on all. A charge that is only such a carrier isn't counted, and a method that doesn't hold a charge has no value for its levels. A defect that is positive at mid-gap acts as a donor, and one that is negative as an acceptor, while a neutral one may still be a deep trap. There two charges are given where a level lies within 0.1 eV, and a neutral defect's spread carrier counts as given up. The screening length is 2π times the in-plane polarisability. One-electron levels are Kohn–Sham eigenvalues above that method's valence band, aligned by the far atoms with no charge correction. They're among the ten bands on either side of the last filled one, less those that spread over the cell. Without spin or spin–orbit coupling each holds two electrons. HSE06's solid reservoirs have r²SCAN+rVV10's cells, which are scaled to its own minimum unless they hold layers, chains or molecules. In a limit that is rich in one of the host's elements, the monolayer sets the other's, and no further compound is considered. A method in which the monolayer is unstable against its elements has no such limits. Heights count from the bent sheet, and nearest atoms are in Å from the defect's middle, with z along the normal. Moments are Hirshfeld's. A small v is a vacancy.", "notes": ["HSE06 suits metals poorly, so its formation energies that rest on metallic Pd are less sure, though the levels don't rest on that. In HSE06, r²SCAN+rVV10 and rev-vdW-DF2 that metal has a cohesion of about 3.0, 4.4 and 4.0 eV an atom.", "In HSE06 and r²SCAN+rVV10 neutral Pd_Se is metastable, since the same atoms are lower as another defect, which is described at the end. No barrier between them was calculated, and no other neutral value is of that form.", "In HSE06 the level to the charge +2 lies well inside the valence band, and isn't listed.", "In HSE06 the level to the charge -2 lies well inside the conduction band, and isn't listed.", "In the screened hybrid the charge +1 is stable over less than 0.15 eV, which is within the method's error."], "host_values": {"lattice_constants_Å": {"HSE06": [3.776], "r²SCAN+rVV10": [3.751], "rev-vdW-DF2": [3.793]}, "bonds_in_HSE06_Å": {"Ga–Ga": [2.46], "Ga–Se": [2.47]}, "band_gap_eV": {"HSE06": 2.85, "screened hybrid": 3.74, "r²SCAN+rVV10": 2.59, "rev-vdW-DF2": 1.86, "r²SCAN+rVV10 with spin–orbit coupling": 2.57, "G₀W₀ from r²SCAN, on HSE06's structure": 3.68}, "valence_band_from_the_vacuum_eV": {"HSE06": -6.31, "screened hybrid": -6.79, "r²SCAN+rVV10": -6.08, "rev-vdW-DF2": -6.02, "r²SCAN+rVV10 with spin–orbit coupling": -6.06}, "static_screening_length_in_r²SCAN+rVV10_Å": 37.5, "carriers_trapped_by_the_perfect_sheet": {"about": "In the same cells and methods, the sheet with no defect was searched for a pair of holes or of electrons that traps itself, from joined atoms and broken bonds, and in HSE06 for a single carrier, from a few distortions. A positive depth means that they are lower trapped than in the band, and a negative one that the state is metastable. No barrier to trapping was calculated, and none of this was checked against a measurement.", "states": [{"carriers": "two electrons", "structure_in_HSE06": "One Ga lies 0.44 Å inwards and 0.91 Å sideways from a site of Ga, with 2 Ga at 2.42 and 2.65 Å and 2 Se at 2.49 Å. From it, that site's other neighbours are 1 Se at 3.48 Å. One Ga lies 0.45 Å inwards and 0.92 Å sideways from a site of Ga, with 2 Ga at 2.42 and 2.65 Å and 2 Se at 2.48 and 2.50 Å. From it, that site's other neighbours are 1 Se at 3.50 Å. Those two sites are 4.51 Å apart.", "transition": "(0/-2)", "below_the_conduction_band_eV": {"HSE06": -0.55, "screened hybrid": -0.11, "r²SCAN+rVV10": -0.57}}, {"carriers": "a hole", "structure_in_HSE06": "No bond is made or broken. The largest moment is 0.08 μB, on Se.", "transition": "(+1/0)", "above_the_valence_band_eV": {"HSE06": -0.27, "screened hybrid": 0.17}}, {"carriers": "two holes", "structure_in_HSE06": "Of the host's atoms, these have drawn apart: Ga–Ga from 2.46 to 4.26 Å.", "transition": "(+2/0)", "above_the_valence_band_eV": {"HSE06": -0.57, "screened hybrid": -0.21, "r²SCAN+rVV10": -0.91}}]}, "formation_energy_eV_per_formula_unit": {"HSE06": -1.42, "r²SCAN+rVV10": -1.26, "rev-vdW-DF2": -1.06}}, "formation_energy_when_neutral_eV": {"caution": "Some of these results are doubtful; see the notes after them.", "from fcc Pd and solid Se (P3_121)": {"HSE06": 1.8, "r²SCAN+rVV10": 2.18, "rev-vdW-DF2": 1.84}, "on the two limits": "They are lower bounds, since a guest's own compounds with the host's elements may form first, which can raise them by several eV.", "Ga-rich, with Pd from fcc Pd": {"HSE06": 0.38, "r²SCAN+rVV10": 0.92, "rev-vdW-DF2": 0.78}, "Se-rich, with Pd from fcc Pd": {"HSE06": 1.8, "r²SCAN+rVV10": 2.18, "rev-vdW-DF2": 1.84}, "notes_on_the_results": {"caution": ["At the charge 0 the same atoms were 0.1 eV lower as another defect, in HSE06, which isn't counted."]}}, "charge_with_the_Fermi_level_at_mid_gap": {"HSE06": "0", "screened hybrid": "0", "r²SCAN+rVV10": "0", "rev-vdW-DF2": "0"}, "charges_stable_within_the_gap": {"HSE06": [0, -1], "screened hybrid": [1, 0, -1]}, "charge_transition_levels": [{"transition": "(+1/0)", "caution": "Some of these results are doubtful; see the notes after them.", "from_the_vacuum_eV": {"HSE06": -6.43, "screened hybrid": -6.48, "r²SCAN+rVV10": -6.32, "rev-vdW-DF2": -6.27, "r²SCAN+rVV10 with spin–orbit coupling": -6.31}, "above_the_valence_band_eV": {"HSE06": -0.12, "screened hybrid": 0.32, "r²SCAN+rVV10": -0.24, "rev-vdW-DF2": -0.26, "r²SCAN+rVV10 with spin–orbit coupling": -0.25}, "below_the_conduction_band_eV": {"HSE06": 2.96, "screened hybrid": 3.42, "r²SCAN+rVV10": 2.83, "rev-vdW-DF2": 2.12, "r²SCAN+rVV10 with spin–orbit coupling": 2.82}, "notes_on_the_results": {"caution": ["In HSE06 and the screened hybrid the perfect sheet's own level for trapped holes is deeper than this one or within 0.2 eV of it, so in this step the defect holds them little better, if at all. At the charge 0 the same atoms were 0.1 eV lower as another defect, in HSE06, which isn't counted."]}}, {"transition": "(0/-1)", "caution": "Some of these results are doubtful; see the notes after them.", "from_the_vacuum_eV": {"HSE06": -3.62, "screened hybrid": -3.68, "r²SCAN+rVV10": -3.59, "rev-vdW-DF2": -3.8, "r²SCAN+rVV10 with spin–orbit coupling": -3.59}, "above_the_valence_band_eV": {"HSE06": 2.69, "screened hybrid": 3.12, "r²SCAN+rVV10": 2.49, "rev-vdW-DF2": 2.21, "r²SCAN+rVV10 with spin–orbit coupling": 2.46}, "below_the_conduction_band_eV": {"HSE06": 0.16, "screened hybrid": 0.62, "r²SCAN+rVV10": 0.1, "rev-vdW-DF2": -0.35, "r²SCAN+rVV10 with spin–orbit coupling": 0.1}, "notes_on_the_results": {"caution": ["At the charge 0 the same atoms were 0.1 eV lower as another defect, in HSE06, which isn't counted."]}}], "agreement_of_the_methods": "HSE06, r²SCAN+rVV10 and rev-vdW-DF2 agree on the sign of the formation energy from the elements, and span 0.38 eV, or 17% of the largest. HSE06, screened hybrid, r²SCAN+rVV10 and rev-vdW-DF2 agree on its charge at mid-gap. From the vacuum, the 4 functionals' (+1/0) levels span 0.21 eV, or 7% of HSE06's gap. From the vacuum, the 4 functionals' (0/-1) levels span 0.21 eV, or 7% of HSE06's gap.", "states": [{"charge": 1, "method": "HSE06", "net_spin_μB": 1, "structure": "One Pd lies 0.11 Å outwards from a site of Se, with 3 Ga at 2.46 Å.", "largest_moments_μB": ["Pd 0.08", "Se 0.06", "Ga 0.06", "Ga 0.06", "Ga 0.06"], "Bader_charges_e": ["Pd -0.41"], "one_electron_levels_in_the_gap_eV": {"HSE06": ["2.41 (×2): up, empty, 48% on Ga, 30% on Se, 22% on Pd", "0.33: down, empty, 48% on Se, 42% on Ga, 11% on Pd", "2.48 (×2): down, empty, 49% on Ga, 31% on Se, 20% on Pd"], "r²SCAN+rVV10 with spin–orbit coupling": ["0.10: empty", "2.02: empty", "2.07 (×2): empty", "2.12: empty"]}, "charge_correction_eV": 0.75, "nearest_atoms": ["Pd 0.00 0.00 2.40", "Ga -1.81 1.04 1.11", "Ga -0.01 -2.09 1.11", "Ga 1.80 1.04 1.10", "Se 3.70 0.00 2.29", "Se 1.85 3.21 2.29", "Se 1.84 -3.22 2.28", "Se -1.87 3.21 2.28", "Se -1.86 -3.22 2.28", "Se -3.72 0.00 2.28"]}, {"charge": 0, "method": "HSE06", "net_spin_μB": 0, "structure": "One Pd lies 0.20 Å outwards from a site of Se, with 3 Ga at 2.44 Å.", "Bader_charges_e": ["Pd -0.49"], "one_electron_levels_in_the_gap_eV": {"HSE06": ["0.12: filled, 52% on Se, 40% on Ga, 8% on Pd", "2.61 (×2): empty, 48% on Ga, 31% on Se, 20% on Pd"], "r²SCAN+rVV10 with spin–orbit coupling": ["0.09 (×2): filled", "2.19 (×2): empty", "2.25 (×2): empty"]}, "nearest_atoms": ["Pd 0.00 0.00 2.52", "Ga 1.75 1.01 1.14", "Ga 0.00 -2.01 1.14", "Ga -1.74 1.01 1.14", "Se -1.85 3.20 2.33", "Se 1.85 -3.21 2.33", "Se 3.70 0.01 2.33", "Se -3.70 0.00 2.32", "Se -1.85 -3.21 2.33", "Se 1.86 3.21 2.33"]}, {"charge": -1, "method": "HSE06", "net_spin_μB": 1, "structure": "One Pd lies 0.24 Å outwards from a site of Se, with 3 Ga at 2.40 (×2) and 2.43 Å. Around a taken site of Se, Ga–Ga has closed from 3.78 to 3.16 Å.", "largest_moments_μB": ["Pd 0.26", "Ga 0.15", "Ga 0.07", "Ga 0.06"], "Bader_charges_e": ["Pd -0.53"], "one_electron_levels_in_the_gap_eV": {"HSE06": ["0.04: up, filled, 64% on Se, 35% on Ga", "0.07: up, filled, 64% on Se, 35% on Ga", "0.26: up, filled, 51% on Se, 41% on Ga, 8% on Pd", "2.06: up, filled, 47% on Ga, 31% on Se, 22% on Pd", "0.07 (×2): down, filled, 64% on Se, 36% on Ga", "0.32: down, filled, 48% on Se, 42% on Ga, 10% on Pd", "2.78: down, empty, 48% on Ga, 31% on Se, 20% on Pd"], "r²SCAN+rVV10 with spin–orbit coupling": ["0.05 (×3): filled", "0.07: filled", "0.23: filled", "0.27: filled", "2.01: filled", "2.40: empty", "2.55: empty"]}, "charge_correction_eV": 0.71, "nearest_atoms": ["Pd 0.00 0.00 2.62", "Ga 1.78 0.80 1.23", "Ga 0.22 -1.94 1.23", "Ga -1.74 1.03 1.29", "Se -1.76 -3.16 2.35", "Se 1.87 3.12 2.35", "Se -3.77 0.02 2.38", "Se -1.90 3.29 2.38", "Se 3.85 -0.04 2.40"]}], "the_same_neutral_atoms_as_another_defect": {"lower_by_eV": {"HSE06": 0.11, "r²SCAN+rVV10": 0.04}, "method": "HSE06", "net_spin_μB": 0, "structure": "One Pd lies 2.08 Å inwards from a site of Se, with 6 Ga at 2.36 (×3) and 2.55 (×3) Å."}, "run_times": ["r²SCAN+rVV10 single point in our DFT code (48 atoms): 17 s on 4 vCPUs (AMD EPYC).", "r²SCAN+rVV10 rough relaxations of the search, up to eight in turn, in our DFT code, 16 runs (48 atoms): 33 to 1,227 s each on 4 vCPUs (AMD EPYC 9755).", "relaxations with a learned potential, and not DFT (48 atoms): 7 s on one shared H100.", "r²SCAN+rVV10 single point in our DFT code, 7 runs (144 atoms): 64 to 297 s each on 16 vCPUs (AMD EPYC, AMD EPYC 9755).", "r²SCAN+rVV10 relaxation in our DFT code, 7 runs (144 atoms): 203 to 679 s each on 16 vCPUs (AMD EPYC 9755, Intel Xeon 6975P-C).", "HSE06 single point in our DFT code (144 atoms): 14 s on one H200.", "HSE06 relaxation in our DFT code, 12 runs (144 atoms): 15 to 55 s each on one H100.", "r²SCAN+rVV10 search for a lower electronic state in our DFT code, 5 runs (144 atoms): 611 to 2,698 s each on 16 vCPUs (AMD EPYC 9755).", "HSE06 search for a lower electronic state in our DFT code, 6 runs (144 atoms): 48 to 62 s each on one H100.", "screened hybrid single point in our DFT code (144 atoms): 48 s on one H200.", "screened hybrid single point with a search for a lower electronic state in our DFT code, 5 runs (144 atoms): 72 to 171 s each on one H100.", "rev-vdW-DF2 single point in our DFT code (144 atoms): 47 s on 16 vCPUs (AMD EPYC).", "rev-vdW-DF2 relaxation with a search for a lower electronic state in our DFT code, 5 runs (144 atoms): 220 to 580 s each on 16 vCPUs (AMD EPYC 9755, Intel Xeon 6975P-C).", "r²SCAN+rVV10 spin–orbit single point in our DFT code (144 atoms): 16 s on one H200.", "r²SCAN+rVV10 spin–orbit single point with a search for a lower electronic state in our DFT code, 5 runs (144 atoms): 27 to 65 s each on one H100.", "r²SCAN+rVV10 search for a lower electronic state in our DFT code, in which at least one calculation stopped for want of memory (144 atoms): 524 s on 16 vCPUs (AMD EPYC 9755).", "r²SCAN+rVV10 search for a lower electronic state in our DFT code (144 atoms): 30 s on one H100."]}